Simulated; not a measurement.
{"formula": "YP5", "space_group": "P2_1/m", "property": "point defect", "of": {"defect": "O on P's site", "site": ["P", "4f", 0.2881, 0.5287, 0.4035]}, "method": {"name": "HSE06 supercell at one k-point, with the atoms held where r²SCAN left them after a search in PBEsol, and corrected for its size", "program": "VASP 6.6.1, with our DFT code for the band gap and the permittivities, and pydefect 0.10.1 for the correction", "known_error": "Twenty donors' levels were 0.13 eV from measured ones on average, but the eight deeper than 0.1 eV were 0.3 off and the worst 1.2."}, "notes": ["Only the nearest neighbours are listed, so longer bonds may be left out.", "A shallow level's depth isn't the hybrid's own, since the model takes its mass and permittivity from the study in r²SCAN."], "caution": "The crystal's structure or ground state is in some doubt; see the notes after the results.", "values": {"host_band_gap_eV": 0.71, "stable_charges": [1, 0], "transition_levels": [{"charges": "+1/0", "above_valence_band_eV": 0.67, "below_conduction_band_eV": 0.04, "kind": "shallow donor"}]}, "structure": {"cell": {"a": 4.97, "b": 9.419, "c": 5.367, "beta": 102.24}, "sites": [["Y", "2e", 0.003, 0.25, 0.3475], ["P", "2e", 0.2809, 0.25, 0.8936], ["P", "4f", 0.2881, 0.5287, 0.4035], ["P", "4f", 0.3847, 0.5919, 0.0456]], "relaxed_in": "r²SCAN", "starting_structure": "a calculated one from the Materials Project"}, "ground_state": {"method": "r²SCAN", "program": "our DFT code", "energy_above_hull_meV_per_atom": 0, "magnetic_order": "none"}, "notes_on_the_results": {"notes": ["Charges from +1 to −1 were calculated, in a supercell of 48 atoms whose images lie 10.2 Å apart. There, at one mean-value k-point, away from Γ, VASP relaxed eleven defect structures with PBEsol, and then, with r²SCAN, the best at each charge that the defect held. A relaxation stops, often at its first step in the second functional, once it is predicted to gain under 4 meV more in the first or 8 meV in the second, and that gain is counted. One that runs out of steps may have up to 50 meV left. The size correction (after Kumagai and Oba) uses a static permittivity of 12.4 to 14.7 by axis. Of three sites it is on the one that is lowest at a charge of +1, by 0.08 and 1.41 eV in PBEsol. Its other charges were started only there, and on another site its levels may differ.", "VASP then ran HSE06 on three of the defect's structures and on the perfect cell, with the atoms held. Those are the states that were stable in r²SCAN or might become so, and the hybrid hasn't tested any other charge. The valence-band top is the perfect cell's highest level, moved by r²SCAN's step from its k-point to the true top, and the gap of 0.7 eV is HSE06's by our DFT code.", "As the Fermi level rises through the gap, the defect's charge goes from +1 to 0. (+1/0) is shallow: no deeper state of its electron was found, and a hydrogen-like model with a calculated band mass of 0.49 free-electron masses binds it by roughly 0.037 eV. No negative state was found to be stable in the gap (though the crossing (+1/−1) lies only 0.04 eV inside the conduction band).", "Counting from the valence-band top, the study from r²SCAN's energies, in the same gap, has (+1/0) at 0.63 eV.", "At a charge of +1, it has 2 P at 1.67 to 1.79 Å, where P had 2 P at 2.16 to 2.21 Å, and lies 0.5 Å off the site.", "The remaining notes are on the crystal's structure and ground state.", "In r²SCAN, a gap as narrow as this crystal's is often half the real one, or less."]}, "run_times": {"this_property": ["Our DFT code, r²SCAN single point (12 atoms, 40 k-points): 6 s on 4 vCPUs (AMD EPYC).", "Our DFT code, HSE06 single point with band energies (12 atoms, 72 k-points, bands at 2 k-points): 1.7 min on 16 vCPUs (AMD EPYC).", "Our DFT code, r²SCAN single point with band energies (12 atoms, 90 k-points, bands at 4 k-points): 12 s on 4 vCPUs (AMD EPYC).", "Our DFT code, r²SCAN DFPT Γ-point phonons, permittivity and Born charges with their ground state (12 atoms, 108 k-points, further k-points of its own for the field's response): 1.8 min on 16 vCPUs (AMD EPYC).", "pydefect, finite-size charge corrections, 12 runs: 2 to 3 s each on 4 vCPUs, summing to 25 s.", "Its runs, timed or not, include those on the perfect crystal, and the semilocal search for the defect's structures."]}}